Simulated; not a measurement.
{"formula": "Cu2TeS3", "space_group": "Cc", "property": "electronic permittivity and Born charges", "method": {"name": "HSE06 perturbation theory, with the ions held, on the structure from r²SCAN", "program": "dft", "known_error": "In our tests of HSE06 on 19 crystals without moments, the electronic permittivity was typically 2% from the measured one, and at worst 35% too low."}, "notes": ["The indices and the reflectance, at normal incidence, hold well below the gap and above the vibrations, and the polarisability is by Clausius and Mossotti's relation. A single permittivity is a mean over directions, and the single index and the reflectance follow from the mean electronic permittivity. The principal indices are listed lowest first, and the birefringence is their spread.", "Tensors have x along a and y in the plane of a and b, and a Born tensor is that of the atom at its site's listed position, with a row for each direction of the field. An element's sites are numbered in the structure's order.", "The structure's stability wasn't tested in HSE06.", "The values leave out spin–orbit coupling.", "The remaining notes are on the crystal's structure and ground state.", "r²SCAN puts Cu's and Ag's filled d levels too high, so such a compound's gap is typically 0.6 to 1.1 eV too narrow, and can close."], "caution": "Some of these results are doubtful; see the notes after them.", "structure": {"cell": {"a": 6.412, "b": 10.98, "c": 7.232, "beta": 108.11}, "sites": [["Cu", "4a", 0, 0.0588, 0], ["Cu", "4a", 0.0409, 0.2603, 0.5118], ["Te", "4a", 0.0145, 0.3691, 0.975], ["S", "4a", 0.3651, 0.058, 0.04], ["S", "4a", 0.4012, 0.3977, 0.1589], ["S", "4a", 0.4087, 0.281, 0.6783]], "relaxed_in": "r²SCAN", "starting_structure": "a calculated one from the Alexandria database"}, "values": {"electronic_permittivity": 8.98, "refractive_index": 3.0, "principal_refractive_indices": [2.807, 3.087, 3.087], "birefringence": 0.281, "reflectance_below_the_gap": 0.25, "electronic_polarisability_Å3_per_formula_unit": 21.0, "electronic_permittivity_tensor": [[9.41, 0, 0.44], [0, 9.53, 0], [0.44, 0, 8.0]], "born_charges_e": [{"site": "Cu1", "mean": 0.74, "tensor": [[0.73, -0.25, -0.21], [-0.08, 0.69, 0.01], [0.1, -0.04, 0.8]]}, {"site": "Cu2", "mean": 0.76, "tensor": [[0.62, -0.03, 0.13], [0.24, 0.88, -0.2], [-0.07, -0.03, 0.78]]}, {"site": "Te", "mean": 2.82, "tensor": [[2.78, -0.22, -0.33], [-0.09, 3.57, -1.3], [-0.19, -0.68, 2.11]]}, {"site": "S1", "mean": -1.55, "tensor": [[-1.13, 0.73, 0.19], [0.53, -1.98, -0.7], [-0.16, -0.1, -1.54]]}, {"site": "S2", "mean": -1.16, "tensor": [[-1.51, 0.09, -0.33], [0.17, -1.2, 0.08], [-0.07, -0.01, -0.79]]}, {"site": "S3", "mean": -1.6, "tensor": [[-1.5, 0.37, 0.55], [0.36, -1.95, -0.91], [0.37, -0.61, -1.36]]}]}, "ground_state": {"method": "r²SCAN", "program": "dft", "energy_above_hull_meV_per_atom": 57, "magnetic_order": "none"}, "notes_on_the_results": {"notes": ["Those differ slightly, which adds to the error of any difference between the runs, and can by itself fail a check.", "The field's first k-mesh was too coarse, so HSE06's response is from a finer one.", "Where the gap without exact exchange is narrow or closed, as it is here, HSE06's electronic permittivity can be far off."]}, "run_times": {"this_property": ["HSE06 single point (12 atoms, 32 k-points): 45 s on 16 vCPUs (Intel Xeon).", "HSE06 DFPT permittivity and Born charges with their ground state (12 atoms, 32 k-points): 14 min on 16 vCPUs (Intel Xeon).", "r²SCAN DFPT permittivity and Born charges with their ground state (12 atoms, 32 k-points): 83 s on 16 vCPUs (Intel Xeon).", "r²SCAN DFPT permittivity and Born charges with their ground state (12 atoms, 100 k-points, further k-points of its own for the field's response): 44 s on 16 vCPUs (AMD EPYC).", "HSE06 DFPT permittivity and Born charges with their ground state (12 atoms, 180 k-points, further k-points of its own for the field's response): 4.5 min on 32 vCPUs (AMD EPYC).", "Together these used 7.0 vCPU-hours."]}}